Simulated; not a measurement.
{"formula": "Cu2Al2SeS3", "space_group": "C2", "property": "dielectric response", "method": {"name": "r²SCAN perturbation theory, at 0 K", "program": "dft", "known_error": "In our tests against measurements, in r²SCAN, electronic permittivities over 5, in transition metals' compounds, were typically 16% too high (12 crystals), and static ones under 20 in those compounds were 13% off (10, mostly measured at room temperature)."}, "notes": ["Our six compounds of Cu had electronic permittivities 15 to 38% too high.", "The indices and the reflectance, at normal incidence, hold well below the gap and above the vibrations, and the polarisability is by Clausius and Mossotti's relation. A single permittivity is a mean over directions, and the single index and the reflectance follow from the mean electronic permittivity. The principal indices are listed lowest first, and the birefringence is their spread.", "Tensors have x along a and y in the plane of a and b, and a Born tensor is that of the atom at its site's listed position, with a row for each direction of the field. An element's sites are numbered in the structure's order.", "The listed frequencies are harmonic, at Γ and transverse, with each degenerate set given once. Stability away from Γ wasn't calculated.", "The static permittivity is for a cell that keeps its shape, so it leaves out any part from a piezoelectric strain.", "The remaining notes are on the crystal's structure and ground state.", "r²SCAN puts Cu's and Ag's filled d levels too high, so such a compound's gap is typically 0.6 to 1.1 eV too narrow, and can close."], "structure": {"cell": {"a": 11.871, "b": 5.365, "c": 5.37, "beta": 116.58}, "sites": [["Cu", "4c", 0.1321, 0, 0.8675], ["Al", "4c", 0.1274, 0.5206, 0.3838], ["Se", "2a", 0, 0.2625, 0], ["S", "2b", 0, 0.7577, 0.5], ["S", "4c", 0.2501, 0.2653, 0.7412]], "relaxed_in": "r²SCAN", "starting_structure": "a calculated one from the Open Quantum Materials Database"}, "values": {"static_permittivity": 8.19, "electronic_permittivity": 6.24, "ionic_permittivity": 1.95, "refractive_index": 2.5, "principal_refractive_indices": [2.482, 2.502, 2.508], "birefringence": 0.026, "reflectance_below_the_gap": 0.183, "electronic_polarisability_Å3_per_formula_unit": 23.2, "static_permittivity_tensor": [[8.25, 0, 0.15], [0, 8.12, 0], [0.15, 0, 8.19]], "electronic_permittivity_tensor": [[6.16, 0, -0.01], [0, 6.26, 0], [-0.01, 0, 6.29]], "born_charges_e": [{"site": "Cu", "mean": 0.67, "tensor": [[0.69, -0.13, -0.04], [-0.05, 0.7, -0.08], [-0.02, 0.08, 0.62]]}, {"site": "Al", "mean": 2.65, "tensor": [[2.69, 0.01, 0.02], [0, 2.62, 0], [0.03, 0.02, 2.65]]}, {"site": "Se", "mean": -1.53, "tensor": [[-1.15, 0, -0.27], [0, -1.43, 0], [-0.3, 0, -2.0]]}, {"site": "S1", "mean": -1.71, "tensor": [[-2.28, 0, 0.42], [0, -1.61, 0], [0.39, 0, -1.25]]}, {"site": "S2", "mean": -1.71, "tensor": [[-1.67, 0.55, -0.06], [0.6, -1.8, 0.28], [-0.06, 0.31, -1.65]]}], "infrared_active_frequencies_cm-1": [75, 80, 104, 109, 131, 140, 181, 188, 206, 244, 266, 270, 282, 293, 312, 392, 396, 422, 427, 434, 437], "permittivity_that_each_adds": [0.0, 0.0, 0.01, 0.01, 0.01, 0.04, 0.02, 0.11, 0.01, 0.0, 0.07, 0.15, 0.04, 0.01, 0.11, 0.1, 0.24, 0.21, 0.28, 0.1, 0.43], "other_optical_frequencies_cm-1": [], "highest_polar_longitudinal_frequency_cm-1": 484}, "ground_state": {"method": "r²SCAN", "program": "dft", "energy_above_hull_meV_per_atom": 5, "magnetic_order": "none"}, "notes_on_the_results": {"notes": ["Of the 1.95 that the ions add to the mean permittivity, 0.43 comes from the vibration at 437 cm⁻¹ (kinetic energy 51% S and 49% Al), 0.28 from that at 427 cm⁻¹ (50% Al and 50% S) and 0.24 from that at 396 cm⁻¹ (56% S and 40% Al). The lowest vibration that adds 0.1 or more is at 188 cm⁻¹ (68% Se and 23% Cu), and adds 0.11. The polar vibrations' mean frequency, weighted by what each adds and taken over inverse squares, is 343 cm⁻¹. That leaves out those under 188 cm⁻¹, which together add only 0.09.", "The lowest optical vibration's kinetic energy is 74% Cu and 13% S, and the highest one's 51% S and 49% Al."]}, "run_times": {"this_property": ["r²SCAN DFPT Γ-point phonons, permittivity and Born charges with their ground state (8 atoms, 96 k-points, 192-point k-mesh for the field's response in a reduced basis): 3.0 min on 16 vCPUs (AMD EPYC)."]}}